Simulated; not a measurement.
{"formula": "Ca5Zn2Sb", "space_group": "I4/mcm", "property": "magnetic ground state among collinear orders", "method": {"name": "r²SCAN", "program": "dft", "known_error": "On metals with no moment on V to Ni or in an f shell in our tests, it told rightly whether a magnet has a net moment or is an antiferromagnet in 4 of 7, gave moments to 7 of 18 that have no magnetic order, and made weak magnets' moments several times too large. Its competing phases and elements may have used any of our builds. Put on one zero, their energies agreed within 0.13 meV per atom in nine of ten, but about one magnetic run in fifty ended in another state."}, "notes": ["The moments are spins alone, and a site's is that within a sphere whose radius is about 0.4 of its atom's shortest bond.", "A label such as Ca1 counts that element's sites, in the structure's order.", "The values with spin–orbit coupling rest on a further run, with no atom moved and the spins started along c. All the others leave it out.", "The polarisation is averaged over about 0.1 eV."], "caution": "Some of these results are doubtful; see the notes after them.", "structure": {"cell": {"a": 7.927, "c": 14.968}, "sites": [["Ca", "4c", 0, 0, 0], ["Ca", "16l", 0.1716, 0.6716, 0.1433], ["Zn", "8h", 0.3864, 0.8864, 0], ["Sb", "4a", 0, 0, 0.25]], "relaxed_in": "r²SCAN", "starting_structure": "a calculated one from the Alexandria database"}, "values": {"magnetic_order": "ferromagnetic", "kind_of_order_is_decided_in_this_method": false, "net_moment_μB_per_formula_unit": 1.57, "magnetisation_T": 0.078, "site_moments_μB": {"Ca1": 0.04, "Ca2": 0.09, "Sb": 0.03}, "spin_polarisation_at_fermi_level_percent": 32, "with_spin_orbit": {"net_spin_moment_μB_per_formula_unit": 1.45}, "without_it_on_the_same_k_points": {"net_spin_moment_μB_per_formula_unit": 1.45}, "list_of_orders": [{"order": "parallel spins", "energy_meV_per_magnetic_atom": 0}, {"order": "parallel spins with another filling of the orbitals", "energy_meV_per_magnetic_atom": 10.4}, {"order": "no moments", "energy_meV_per_magnetic_atom": 18.7}]}, "ground_state": {"method": "r²SCAN", "program": "dft", "energy_above_hull_meV_per_atom": 24}, "notes_on_the_results": {"notes": ["By their coarse meshes of k-points, the list's energies can be several meV off.", "The magnetic order is undecided, since the lowest states are too close to rank with confidence. One of them has a net moment of 0.4 μB per formula unit, and the values are for another. DFT often gives a metal weak moments that the real one lacks, so this one's may not be real.", "This is the lowest state found from seven collinear starts. The list's distances and energies, per magnetic atom, are from rougher runs with fewer k-points, on the structure relaxed from parallel spins. With the two compared states relaxed and with the full k-points, the best other state lies 17.0 meV per magnetic atom higher. Most of the moment lies outside the spheres of the atoms that count as magnetic, so these energies aren't couplings between those atoms' spins. The atoms that count as magnetic here are 4/5 of the Ca."]}}